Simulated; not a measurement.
{"formula": "PtCuSb", "space_group": "Cmce", "property": "optical response and colour of a metal", "method": {"name": "r²SCAN", "program": "dft", "known_error": "In our tests on 21 metals, its reflectance near 633 nm missed the measured one by 4 percentage points in the median, but by 19 to 28 in copper, TiN and AuAl₂, and in an earlier test by 38 in VN."}, "notes": ["The spectrum is that of independent particles, without local fields or spin–orbit coupling. The free electrons' damping isn't calculated, but taken as 0.1 eV. The transitions between bands are smeared by 0.1 eV, and their lifetimes, which would smooth peaks and dips, are left out.", "A reflectance is a flat surface's at normal incidence, and the colour is that of its mirror reflection in daylight. They and ε are means over polarisations. The film is free-standing and has that mean ε, and the sunlight is AM1.5G. The sphere is far smaller than the wavelength, and a value for a range is a mean over photon energy.", "r²SCAN puts the filled d bands of Cu too high, so any transitions from them begin too low, in a true metal by some tenths of an eV.", "The lowest plasmon is taken as the first energy at which ε₁ rises through zero with an ε₂ under 2, or under 5 if that zero is sharp. The strongest peak of energy loss can lie far higher. Over 8 eV ε₁ often grazes zero, so the plasmon can be many eV wide, and another zero could have counted. Its energy hasn't been tested against measurement."], "values": {"unscreened_plasma_energy_of_free_electrons_eV": 4.65, "least_unscreened_plasma_energy_over_polarisations_eV": 3.28, "polarisation_of_plasmon_and_onset": "along a", "lowest_plasmon_eV": 15.29, "interband_onset_eV": null, "reflectance_percent": {"450 nm": 54, "550 nm": 61, "633 nm": 65, "650 nm": 65}, "permittivity_at_633_nm": {"ε1": -9.9, "ε2": 18}, "interband_ε2": {"0.5 eV": 75, "0.75 eV": 71, "1 eV": 54, "1.25 eV": 42, "1.5 eV": 29, "2 eV": 17, "3 eV": 11, "5 eV": 7.3}, "plasmonic_quality_−ε1/ε2_at_633_nm": 0.55, "colour_CIELAB": {"L*": 82, "a*": 1, "b*": 6, "C*": 6}, "sunlight_absorbed_by_an_opaque_piece_percent": 34, "daylight_through_a_10_nm_film_percent": 26, "width_of_hyperbolic_range_eV": 0.0, "absorption_of_a_small_sphere_in_water_um2_per_um3": {"400 to 700 nm": 17, "700 to 1350 nm": 3.8}, "mean_interband_ε2_from_800_to_2500_nm": 54}, "structure": {"cell": {"a": 5.395, "b": 12.031, "c": 6.507}, "sites": [["Pt", "8f", 0, 0.1179, 0.0641], ["Cu", "8e", 0.25, 0.4594, 0.25], ["Sb", "8f", 0, 0.1647, 0.4696]], "relaxed_in": "r²SCAN", "starting_structure": "a calculated one from the Alexandria database"}, "ground_state": {"method": "r²SCAN", "program": "dft", "energy_above_hull_meV_per_atom": 102, "magnetic_order": "none"}, "notes_on_the_results": {"notes": ["The free electrons' plasma energy is 4.65 eV (5.2 along a, 3.3 along b and 5.2 along c). The plasmon is given for light polarised along a, where the crystal conducts best. With the transitions between bands, the lowest plasmon lies at 15.29 eV, where that polarisation's ε₁ rises through zero and ε₂, with the free electrons' part, is 1.3.", "For light polarised along a, the ε₂ of the transitions between bands is already over 1 at 0.3 eV, the lowest energy that is looked at, so no onset is given. A clear window, in which it stays under 1 just above the plasmon, is looked for only where the plasmon lies under 5 eV.", "At 633 nm, by axis, ε is −20 + 18i along a, −1.4 + 21i along b and −7.9 + 16i along c. Depending on the polarisation, it reflects 77% along a, 56% along b and 62% along c, a contrast of 22 points by the unrounded values.", "The absorption of a small sphere of it in water has no strong, clear peak between 0.5 and 5 eV, but rises to 67 μm² per μm³ by 5 eV. The sphere's plasmon needs ε₁ near −3.5 and a small ε₂.", "From 3.41 eV to 3.71 eV, ε₁ is negative for one polarisation and positive for another, and that is the widest of several such stretches. But to count as hyperbolic it has to be larger in size than ε₂ in both, and no such range is 0.05 eV wide. Within that stretch it comes nearest at 3.64 eV, where ε is −4.3 + 10i along a, 0.20 + 12i along b and −0.50 + 10i along c."]}, "run_times": {"this_property": ["r²SCAN single point with independent-particle optics (12 atoms, 300 k-points, 189 bands, k·p interpolation between the k-points): 4.9 min on 4 vCPUs (Intel Xeon)."]}}